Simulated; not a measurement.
{"formula": "Ba3SbP", "space_group": "P2_1/c", "property": "Mössbauer parameters", "of": {"nucleus": "121Sb"}, "method": {"name": "r²SCAN+rVV10", "program": "dft", "known_error": "In our tests its isomer shifts missed 16 measured ones by 0.5 mm/s on average, and its quadrupole couplings missed 83 measured ones of various elements, three of them Sb's, by 10% in the median."}, "notes": ["The parameters are for atoms at rest. Velocities are for the γ ray of 37.13 keV. The coupling is eQVzz, for the ground level's tabulated quadrupole moment Q of −543 mb (Stone, IAEA, INDC(NDS)-0833, 2021).", "The isomer shift is against InSb, from the density at the nucleus by a straight line that is fitted to the measured shifts of 16 sites. In our tests that line put InSb itself at +0.47 mm/s, and not at zero. How well it ranks similar crystals hasn't been tested.", "Spin–orbit coupling is left out, which can move the gradients at and beside Sb. In our tests it moved some heavy elements' by next to nothing, and Bi's in Bi₂Se₃ by over half.", "The remaining notes are on the crystal's structure and ground state.", "Without spin–orbit coupling, a narrow gap in r²SCAN+rVV10 of a compound of Sb, Te, Hg or Tl can be too wide as well as too narrow."], "values": {"sites": {"Sb": {"isomer_shift_mm_per_s": 1.12, "quadrupole_coupling_mm_per_s": 1.58, "Vzz_1e21_V_per_m2": -3.61, "asymmetry": 0.7, "Vzz_axis": "at 30° to its shortest bond (to Ba)"}}}, "structure": {"cell": {"a": 9.634, "b": 8.948, "c": 9.319, "beta": 100.26}, "sites": [["Ba", "4e", 0.0464, 0.0005, 0.2192], ["Ba", "4e", 0.2602, 0.6109, 0.0783], ["Ba", "4e", 0.3718, 0.2082, 0.9793], ["Sb", "4e", 0.4062, 0.5654, 0.7628], ["P", "4e", 0.0636, 0.216, 0.5159]], "relaxed_in": "r²SCAN+rVV10", "starting_structure": "a calculated one from the Alexandria database"}, "ground_state": {"method": "r²SCAN+rVV10", "program": "dft", "energy_above_hull_meV_per_atom": 29, "magnetic_order": "none"}, "notes_on_the_results": {"notes": ["By Löwdin's projections, Sb's valence shell holds 1.52 s and 3.97 p electrons, of which the p orbital along the axis of Vzz holds 1.33 electrons, and the two across it 1.32 each on average. These counts move charge from anions to cations, so they compare only between sites with like neighbours, and to about 0.03 electron. In our tests an imbalance of under 0.2 electron followed the gradient poorly. In a few test crystals an s electron was worth about −19 mm/s of shift, and a p electron +1."]}, "run_times": {"this_property": ["r²SCAN+rVV10 single point with electric field gradients (20 atoms, 54 k-points): 18 s on 16 vCPUs (AMD EPYC).", "r²SCAN+rVV10 single point (20 atoms, 54 k-points): 27 s on 16 vCPUs (AMD EPYC).", "Together these used 12 vCPU-minutes."]}}